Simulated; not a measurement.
{"formula": "EuCuP", "space_group": "P6_3/mmc", "property": "plasma frequency and Fermi velocity", "method": {"name": "r²SCAN", "program": "The DFT code and BoltzTraP2 26.3.1", "known_error": "In our tests on 28 metals, its plasma frequencies missed the measured ones by 13% in the median and were mostly too high, most of all in the magnets Fe and FeSn, at 1.7 and 2.6 times the measured."}, "notes": ["BoltzTraP2 interpolated the bands from 150 irreducible k-points. The sums over the Fermi surface are at 300 K, without spin–orbit coupling. The plasma frequency is Drude's, unscreened. All electrons are taken to have one mean free path λ, which isn't calculated. Correlations that make electrons heavier are left out.", "These are the figures of the magnetic order that is given, and can change much with that order.", "The remaining notes are on the crystal's structure and ground state.", "r²SCAN puts Eu's filled 4f levels too high, which narrows the gap of a compound of divalent Eu or closes it, and its volume can be 5% too small.", "r²SCAN can choose the wrong magnetic order in a metal."], "structure": {"cell": {"a": 4.032, "c": 8.267}, "sites": [["Eu", "2a", 0, 0, 0], ["Cu", "2c", "1/3", "2/3", 0.25], ["P", "2d", "1/3", "2/3", 0.75]], "relaxed_in": "r²SCAN", "starting_structure": "a calculated one from the Materials Project"}, "values": {"plasma_frequency_eV": 1.75, "rms_fermi_velocity_1e5_m_per_s": 2.51, "resistivity_times_mean_free_path_1e-16_ohm_m2": 43.3, "lowest_plasma_frequency_eV": 1.16, "highest_plasma_frequency_eV": 1.98, "resistivity_times_mean_free_path_along_best_axis_1e-16_ohm_m2": 34.3, "resistivity_times_mean_free_path_along_worst_axis_1e-16_ohm_m2": 92.4, "spin_polarisation_of_current_percent": 84}, "ground_state": {"method": "r²SCAN", "program": "dft", "energy_above_hull_meV_per_atom": 0, "magnetic_order": "ferromagnetic"}, "notes_on_the_results": {"notes": ["The plasma frequency is 1.98 eV in the ab plane and 1.16 along c, with a root mean square of 1.75.", "The resistivity times λ is 34.3 × 10⁻¹⁶ Ω m² in the ab plane and 92.4 along c, with a harmonic mean of 43.3.", "The mean plasma frequency is 1.68 eV for the majority spin and 0.49 eV for the minority spin, which add in squares. In these sums the two spins have 0.35 and 0.01 states per eV and atom, with root-mean-square velocities of 2.45 and 4.18 × 10⁵ m/s. With one relaxation time, the current's spin polarisation is 84%, in favour of the majority spin."]}, "run_times": {"this_property": ["r²SCAN single point with band energies (6 atoms, 864 k-points, bands at 76 k-points, spin-polarised): 21 s on 4 vCPUs (AMD EPYC).", "r²SCAN single point with band energies, 2 runs (6 atoms, 864 k-points, spin-polarised): 10 s (bands at 150 k-points) and 15 s (bands at 320 k-points) on 16 vCPUs (AMD EPYC).", "BoltzTraP2, band interpolation and Boltzmann transport, 2 runs (6 atoms, 21 bands): 12 s (150 irreducible k-points) and 14 s (76 irreducible k-points) on 4 vCPUs (Intel Xeon).", "Together these used 9.8 vCPU-minutes."]}}